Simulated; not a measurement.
{"formula": "V3MoRu2", "space_group": "Cmmm", "property": "relaxed structure and formation energy", "method": {"name": "r²SCAN", "program": "dft", "known_error": "On alloys and other crystals with few anions or none in our tests, it missed measured formation enthalpies by 0.05 eV per atom and volumes by 1.5% on average. Its competing phases and elements may have used any of our builds. Put on one zero, their energies agreed within 0.13 meV per atom in nine of ten, but about one magnetic run in fifty ended in another state."}, "notes": ["A learned potential took the relaxation's first steps, and DFT finished it. No distortion of lower symmetry was looked for, except any that an order of spins or orbitals brings, so the crystal may be unstable against one.", "The hull is built from a list of measured and predicted phases of these elements, in the same method. Most of those were relaxed by a learned potential and then loosely by DFT, which in a few left the potential's cell as it was.", "In our tests the cohesive energies of 22 transition metals missed by 0.4 eV per atom on average, and a compound carries its elements' errors in proportion.", "The states at the Fermi level are averaged over about 0.1 eV.", "A label such as V1 counts that element's sites, in the structure's order.", "The formation energy is relative to bcc V, bcc Mo and hcp Ru.", "Our list of phases has no other structure of this formula, so none was compared."], "values": {"formation_energy_eV_per_atom": -0.309, "energy_above_hull_meV_per_atom": 6, "cohesive_energy_eV_per_atom": 5.68, "band_gap_eV": 0.0, "states_at_fermi_level_per_eV_per_atom": 0.78, "unenhanced_sommerfeld_coefficient_mJ_per_K2_per_mol_of_atoms": 1.83, "density_g_per_cm3": 9.16, "volume_Å3_per_atom": 13.62, "magnetic_order": "none", "dimensions_of_bonding": 3, "is_polar": false, "nearest_neighbours_Å": {"V–Mo": 2.58, "V–Ru": 2.59}, "neighbours": {"V1": "2 Mo at 2.58 Å, 6 Ru (2 at 2.59, 2 at 2.61 and 2 at 2.62 Å) and 6 V (1 at 2.97, 4 at 3.02 and 1 at 3.05 Å)", "V2": "3 Mo (2 at 2.59 and 1 at 2.60 Å), 5 Ru (2 at 2.61, 2 at 2.62 and 1 at 2.63 Å) and 6 V at 2.97 to 3.05 Å", "Mo": "8 V (2 at 2.58, 4 at 2.59 and 2 at 2.60 Å), 4 Ru (2 at 2.99 and 2 at 3.01 Å) and 2 Mo at 3.04 Å", "Ru1": "8 V (4 at 2.59 and 4 at 2.61 Å), 4 Mo at 2.99 Å and 2 Ru at 3.01 Å", "Ru2": "8 V (4 at 2.62 and 4 at 2.63 Å) and 6 Ru (4 at 3.00 and 2 at 3.01 Å)", "Ru3": "8 V (4 at 2.61 and 4 at 2.62 Å), 4 Ru (2 at 3.00 and 2 at 3.02 Å) and 2 Mo at 3.01 Å"}, "lowest_mixture_of_other_formulas": [{"formula": "V2MoRu", "space_group": "Fm-3m", "share_of_atoms": 0.667, "formation_energy_eV_per_atom": -0.309, "structure_is_from": "the Materials Project"}, {"formula": "V5Ru3", "space_group": "Cmmm", "share_of_atoms": 0.167, "formation_energy_eV_per_atom": -0.367, "structure_is_from": "Alexandria"}, {"formula": "V3Ru5", "space_group": "Pbam", "share_of_atoms": 0.167, "formation_energy_eV_per_atom": -0.29, "structure_is_by_analogy": true}], "energy_above_that_mixture_meV_per_atom": 6}, "structure": {"cell": {"a": 4.252, "b": 12.767, "c": 6.022}, "sites": [["V", "4k", 0, 0, 0.247], ["V", "8n", 0, 0.3322, 0.2467], ["Mo", "4i", 0, 0.1651, 0], ["Ru", "2b", 0.5, 0, 0], ["Ru", "2c", 0.5, 0, 0.5], ["Ru", "4j", 0, 0.1659, 0.5]], "relaxed_in": "r²SCAN", "before_relaxation": {"source": "a calculated one from the Alexandria database", "space_group": "Cmmm", "cell": {"a": 4.285, "b": 12.849, "c": 6.065}, "sites": [["V", "4k", 0, 0, 0.2467], ["V", "8n", 0, 0.3321, 0.246], ["Mo", "4i", 0, 0.1651, 0], ["Ru", "2b", 0.5, 0, 0], ["Ru", "2c", 0.5, 0, 0.5], ["Ru", "4j", 0, 0.1661, 0.5]]}}, "notes_on_the_results": {"notes": ["The relaxed crystal is itself among the listed phases, one from Alexandria.", "No lower state came from starting with parallel or opposed spins."]}, "run_times": {"relaxation_and_ground_state": ["The learned potential PET-OMat, first guess at the structure, which DFT may not use (12 atoms): 10 s on 4 vCPUs (AMD EPYC).", "r²SCAN single point, 9 runs (12 atoms): from 15 s (192 k-points, light settings) to 36 s (192 k-points, spin-polarised, light settings) on 4 vCPUs (AMD EPYC), summing to 4.2 min.", "r²SCAN single point, 3 runs (spin-polarised, light settings): from 11 s (12 atoms, 192 k-points) to 17 s (24 atoms, 96 k-points) on 16 vCPUs (AMD EPYC), summing to 43 s.", "r²SCAN relaxation, 2 runs (12 atoms): 11 s (216 k-points, 5 steps) and 16 s (540 k-points, 4 steps) on 16 vCPUs (AMD EPYC).", "r²SCAN single point with band energies (12 atoms, 270 k-points, bands at 220 k-points): 12 s on 16 vCPUs (AMD EPYC).", "Together these used 39 vCPU-minutes."]}}